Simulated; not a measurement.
{"property": "hyperfine couplings of a paramagnetic defect, as ESR and ENDOR would see them", "host": "α-quartz SiO₂", "formula": "SiO2", "defect": "S on a site of O next to a vacancy of O", "symbol": "S_O–v_O", "charge": -1, "spin_S": "1/2", "method": "Every coupling is calculated by DFT, and not measured, in the plane-wave PAW program VASP 6.6.1 (a patched build), with the tensors as in Szász, Hornos, Marsman and Gali (Phys. Rev. B 88, 075202). Each is under its method's name: the screened hybrid HSE06; DD-PBE0, an unscreened hybrid with a share of 1/ε∞ = 0.417 of exact exchange (with ε∞ from r²SCAN in our DFT code); the meta-GGA r²SCAN; or the GGA PBEsol. With less exact exchange a trapped carrier tends to spread further. The cell has 144 sites, on r²SCAN's lattice from our DFT code, with the Γ point alone, a cutoff of 400 eV and the PAW files O, S_GW and Si_GW. The starting structure and the spin came from an earlier search over sites, shapes and spins, in r²SCAN and HSE06 in our DFT code. HSE06 relaxed it at that spin, aiming at forces under 0.05 eV/Å. Each method was then made self-consistent at that one structure and spin, from HSE06's orbitals. The contact term includes VASP's perturbative term for the core's polarisation at O, which VASP finds with a GGA's potential in every method. It leaves out the frozen core's polarisation at S and Si. The calculation is scalar-relativistic, with no spin–orbit coupling, and so has no g shift and no orbital term. It has no vibrations either. Nuclear spins, moments and abundances are from EasySpin's table, after Stone (IAEA INDC(NDS)-0658 and 0650).", "lab_check": "For nuclei other than transition-metal guests' own, the method passed its check against 73 measured couplings of 45 centres: HSE06's median error in a coupling's size was 7%, with 65 within 30%. DD-PBE0's was 7%, r²SCAN's 10% and PBEsol's 19%. HSE06's median error in 16 measured quadrupole couplings' sizes was 8%, and 58 of 71 centres had the point group of their source's model. Signs weren't checked, and many of the measured values were read from abstracts or from others' tables. Another 8 measured centres have no finished calculation.", "known_error": "In tests in HSE06 on a few centres, the largest coupling of the atom with the most spin changed by up to 7% in a cell twice as large (5 centres, in SiC, AlN, Si₃N₄ and HfO₂), by up to 3% with a higher cutoff and finer grids (9 centres), and by under 1% when relaxed further (10). In the first two of those tests, weaker couplings changed by up to 11% and 6%. All of those were at the Γ point. For five more centres in smaller cells of InGaZnO₄, In₂O₃ and ZnO, three of them at a mean-value point, the higher cutoff and finer grids changed none by over 4%. In narrower gaps the spin reaches further, and the errors are larger: for Se⁺ in Si, in PBEsol, 512 sites on a mesh changed the nearest Si's coupling by about 20%, and a weaker one by over a factor of two. Each PAW file was tested on a few small radicals or free ions, against all-electron X2C in PySCF in the same functional, with the coupling's operator by our own code. Each isotope below has VASP's error in a for the worst test with s-like spin, and for the worst with pure p or d spin, whose a comes from polarisation alone, where there was such a test. Those errors are percentages of the all-electron HSE06 value, and a positive one lies on the side away from zero. With p or d spin, much of r²SCAN's and PBEsol's difference from HSE06 in a is this error in the core's treatment, so b and the atoms' spins compare the functionals more fairly. The field gradients weren't tested in that way. Quadrupole couplings of B, Zn, Ga, Ge and In may be somewhat off. Searching 61 defects again, with three times the random moves, found a lower state at 7 of their 183 stable charges (4%).", "definitions": "Couplings are for H = S·A·I, with the state's whole spin S, and include the sign of the isotope's magnetic moment. The isotropic part a is the contact term. The axial part b is half of the dipolar principal value of largest size, so an axial tensor has a + 2b along its axis and a − b across it. At g = 2, 28.0 MHz splits a line by 1 mT. Vzz is the electric field gradient's principal value of largest size, and η is |Vxx − Vyy|/|Vzz|. In the methods other than HSE06, b and Vzz are from the principal values whose axes lie nearest to HSE06's. An atom's spin is the net spin, in electrons, of all the space that is nearer to it than to any other atom, so a vacancy's is shared among its neighbours. The parts by angular momentum are those within its PAW sphere, which misses much of a diffuse orbital and can take in some of a neighbour's. Places are in Å from the defect's middle. They and the axes are in the Cartesian frame of the primitive cell below. A small v is a vacancy.", "notes": ["The search met a lower state, at this charge or another, in which the host had rearranged further or another defect had formed. That state wasn't taken as a start."], "structure_in_HSE06": {"in_words": "One S lies 0.67 Å from a 2-fold site of O, with 2 Si at 2.07 to 2.15 Å. A 2-fold site of O is empty, 2.26 Å from the S. Of the host's other atoms, these have drawn together: Si–Si from 3.06 to 2.37 Å.", "atoms_as_element_x_y_z_spin": ["S 0.98 0.27 -0.49 0.03", "Si -1.67 -0.64 1.58 0.32", "Si -0.96 1.03 0.06 0.33", "Si 2.00 1.32 -1.96 0.01", "O -2.57 -1.80 0.81 0.02"]}, "spin_on_all_atoms_by_element": {"HSE06": {"O": 0.3, "S": 0.03, "Si": 0.67}, "DD-PBE0": {"O": 0.29, "S": 0.03, "Si": 0.68}, "r²SCAN": {"O": 0.3, "S": 0.03, "Si": 0.67}, "PBEsol": {"O": 0.32, "S": 0.04, "Si": 0.65}}, "isotopes": {"³³S": {"I": "3/2", "γ/2π_MHz/T": 3.272, "Q_barn": -0.0678, "natural_abundance_percent": 0.76, "tests_on_radicals": {"with s-like spin": {"all_electron_a_in_HSE06_MHz": 230, "VASP's_error_percent": {"HSE06": 1, "r²SCAN": -3, "PBEsol": 3}}, "with pure p spin": {"all_electron_a_in_HSE06_MHz": 34.3, "VASP's_error_percent": {"HSE06": -1, "r²SCAN": -18, "PBEsol": 18}}, "VASP's_error_in_b_in_HSE06_percent": 0}}, "²⁹Si": {"I": "1/2", "γ/2π_MHz/T": -8.465, "natural_abundance_percent": 4.6832, "tests_on_radicals": {"with s-like spin": {"all_electron_a_in_HSE06_MHz": -416, "VASP's_error_percent": {"HSE06": 1, "r²SCAN": -5, "PBEsol": 2}}, "with pure p spin": {"all_electron_a_in_HSE06_MHz": -145, "VASP's_error_percent": {"HSE06": 3, "r²SCAN": -15, "PBEsol": 8}}, "VASP's_error_in_b_in_HSE06_percent": -1}}, "¹⁷O": {"I": "5/2", "γ/2π_MHz/T": -5.774, "Q_barn": -0.0256, "natural_abundance_percent": 0.038, "tests_on_radicals": {"with s-like spin": {"all_electron_a_in_HSE06_MHz": -275, "VASP's_error_percent": {"HSE06": 3, "r²SCAN": 15, "PBEsol": 6}}, "with pure p spin": {"all_electron_a_in_HSE06_MHz": -58.8, "VASP's_error_percent": {"HSE06": 5, "r²SCAN": 69, "PBEsol": 19}}, "VASP's_error_in_b_in_HSE06_percent": 2}}}, "about_the_shells": "No symmetry was imposed on the runs. The approximate point group has those of the crystal's operations that keep the nearby atoms within 0.07 Å (0.2 Å in a flexible network, if its bonds match), and the main spins and their couplings within 15%, in HSE06 or on a mesh if one was run. Spins and tensors are averaged over it, since the supercell and its k-point often have less symmetry than the defect. Where they split like nuclei by more than that, the group found is too low. A shell is the nuclei of one element that lie about as far from the defect's middle and whose principal values match within about 5% of the largest, by symmetry or by chance. Its values are their mean, and its place, neighbours and axis are those of one of them. Only the defect's own atoms, those with the most spin and the most strongly coupled are given, and none that lies nearly as close to the defect's image in the next cell. The values are for one frozen structure, whose spin can be gathered on fewer atoms than ESR finds. A real centre that hops or tunnels between like distortions shows their average, and one on another of the host's sites may differ.", "approximate_point_group": "C1", "shells": [{"nucleus": "³³S", "count": 1, "role": "the defect's own", "place_Å": "0.98 0.27 -0.49", "from_the_nearest_atom_with_the_most_spin_Å": 2.15, "neighbours": "2 Si at 2.07 to 2.15 Å", "spin_on_each_atom": {"HSE06": 0.029, "DD-PBE0": 0.027, "r²SCAN": 0.028, "PBEsol": 0.035}, "spin_in_its_sphere_in_HSE06": {"s": -0.001, "d": 0.005}, "isotropic_a_MHz": {"HSE06": -3.42, "DD-PBE0": -3.54, "r²SCAN": -2.94, "PBEsol": -3.0}, "axial_b_MHz": {"HSE06": 1.05, "DD-PBE0": 1.02, "r²SCAN": 0.91, "PBEsol": 1.1}, "principal_values_in_HSE06_MHz": [-4.73, -4.2, -1.32], "axis_of_b_in_HSE06": "0.93 0.02 0.37", "quadrupole_coupling_eQVzz/h_MHz": {"HSE06": -21.1, "DD-PBE0": -21.3, "r²SCAN": -20.2, "PBEsol": -19.9}, "η_in_HSE06": 0.85}, {"nucleus": "²⁹Si", "count": 1, "role": "the one with the most spin in HSE06", "place_Å": "-0.96 1.03 0.06", "neighbours": "2 O at 1.66 to 1.69 Å, 1 S at 2.15 Å and 1 Si at 2.37 Å", "spin_on_each_atom": {"HSE06": 0.328, "DD-PBE0": 0.333, "r²SCAN": 0.325, "PBEsol": 0.312}, "spin_in_its_sphere_in_HSE06": {"s": 0.062, "p": 0.06, "d": 0.024}, "isotropic_a_MHz": {"HSE06": -593, "DD-PBE0": -600, "r²SCAN": -584, "PBEsol": -566}, "axial_b_MHz": {"HSE06": -25.9, "DD-PBE0": -27.6, "r²SCAN": -26.3, "PBEsol": -22.1}, "principal_values_in_HSE06_MHz": [-645, -574, -560], "axis_of_b_in_HSE06": "0.90 0.40 0.15"}, {"nucleus": "²⁹Si", "count": 1, "place_Å": "-1.67 -0.64 1.58", "from_the_nearest_atom_with_the_most_spin_Å": 2.37, "neighbours": "3 O at 1.66 to 1.68 Å and 1 Si at 2.37 Å", "spin_on_each_atom": {"HSE06": 0.32, "DD-PBE0": 0.325, "r²SCAN": 0.316, "PBEsol": 0.303}, "spin_in_its_sphere_in_HSE06": {"s": 0.053, "p": 0.064, "d": 0.018}, "isotropic_a_MHz": {"HSE06": -500, "DD-PBE0": -512, "r²SCAN": -490, "PBEsol": -461}, "axial_b_MHz": {"HSE06": -26.5, "DD-PBE0": -27.7, "r²SCAN": -26.8, "PBEsol": -23.4}, "principal_values_in_HSE06_MHz": [-553, -479, -468], "axis_of_b_in_HSE06": "0.98 0.17 -0.05"}, {"nucleus": "¹⁷O", "count": 1, "place_Å": "-1.06 -1.50 2.89", "from_the_nearest_atom_with_the_most_spin_Å": 3.8, "neighbours": "2 Si at 1.58 to 1.68 Å", "spin_on_each_atom": {"HSE06": 0.067, "DD-PBE0": 0.067, "r²SCAN": 0.068, "PBEsol": 0.067}, "spin_in_its_sphere_in_HSE06": {"s": 0.011, "p": 0.033}, "isotropic_a_MHz": {"HSE06": -100, "DD-PBE0": -100, "r²SCAN": -106, "PBEsol": -99.1}, "core's_part_of_a_in_HSE06_MHz": 4.14, "axial_b_MHz": {"HSE06": -7.54, "DD-PBE0": -7.67, "r²SCAN": -7.9, "PBEsol": -7.23}, "principal_values_in_HSE06_MHz": [-115, -93.3, -91.8], "axis_of_b_in_HSE06": "-0.41 -0.51 0.76", "quadrupole_coupling_eQVzz/h_MHz": {"HSE06": -5.21, "DD-PBE0": -5.3, "r²SCAN": -4.95, "PBEsol": -4.95}, "η_in_HSE06": 0.26}, {"nucleus": "¹⁷O", "count": 1, "place_Å": "-1.49 1.82 -1.35", "from_the_nearest_atom_with_the_most_spin_Å": 1.69, "neighbours": "2 Si at 1.60 to 1.69 Å", "spin_on_each_atom": {"HSE06": 0.088, "DD-PBE0": 0.088, "r²SCAN": 0.089, "PBEsol": 0.089}, "spin_in_its_sphere_in_HSE06": {"s": 0.008, "p": 0.06}, "isotropic_a_MHz": {"HSE06": -72.9, "DD-PBE0": -73.8, "r²SCAN": -77.6, "PBEsol": -72.5}, "core's_part_of_a_in_HSE06_MHz": 10.0, "axial_b_MHz": {"HSE06": -14.0, "DD-PBE0": -14.2, "r²SCAN": -14.3, "PBEsol": -13.4}, "principal_values_in_HSE06_MHz": [-101, -59.8, -58.0], "axis_of_b_in_HSE06": "0.19 0.74 -0.65", "quadrupole_coupling_eQVzz/h_MHz": {"HSE06": -4.04, "DD-PBE0": -4.14, "r²SCAN": -3.79, "PBEsol": -3.81}, "η_in_HSE06": 0.55}, {"nucleus": "²⁹Si", "count": 1, "place_Å": "2.00 1.32 -1.96", "from_the_nearest_atom_with_the_most_spin_Å": 3.59, "neighbours": "3 O at 1.62 to 1.63 Å and 1 S at 2.07 Å", "spin_on_each_atom": {"HSE06": 0.009, "DD-PBE0": 0.007, "r²SCAN": 0.01, "PBEsol": 0.011}, "spin_in_its_sphere_in_HSE06": {"s": 0.002, "p": 0.003, "d": 0.001}, "isotropic_a_MHz": {"HSE06": -22.4, "DD-PBE0": -19.1, "r²SCAN": -26.0, "PBEsol": -31.0}, "axial_b_MHz": {"HSE06": -1.34, "DD-PBE0": -1.24, "r²SCAN": -1.55, "PBEsol": -1.57}, "principal_values_in_HSE06_MHz": [-25.1, -21.3, -20.8], "axis_of_b_in_HSE06": "0.90 0.29 -0.32"}, {"nucleus": "¹⁷O", "count": 1, "place_Å": "-3.98 0.91 -0.90", "from_the_nearest_atom_with_the_most_spin_Å": 3.17, "neighbours": "2 Si at 1.60 to 1.62 Å", "spin_on_each_atom": {"HSE06": 0.032, "DD-PBE0": 0.033, "r²SCAN": 0.032, "PBEsol": 0.032}, "spin_in_its_sphere_in_HSE06": {"s": 0.002, "p": 0.006}, "isotropic_a_MHz": {"HSE06": -20.1, "DD-PBE0": -19.5, "r²SCAN": -22.7, "PBEsol": -23.1}, "core's_part_of_a_in_HSE06_MHz": 0.66, "axial_b_MHz": {"HSE06": -1.53, "DD-PBE0": -1.58, "r²SCAN": -1.75, "PBEsol": -1.42}, "principal_values_in_HSE06_MHz": [-23.2, -18.7, -18.6], "axis_of_b_in_HSE06": "0.82 -0.18 0.54", "quadrupole_coupling_eQVzz/h_MHz": {"HSE06": -5.58, "DD-PBE0": -5.67, "r²SCAN": -5.34, "PBEsol": -5.29}, "η_in_HSE06": 0.13}, {"nucleus": "²⁹Si", "count": 1, "place_Å": "-0.47 -2.86 3.44", "from_the_nearest_atom_with_the_most_spin_Å": 5.18, "neighbours": "4 O at 1.58 to 1.62 Å", "spin_on_each_atom": {"HSE06": 0.007, "DD-PBE0": 0.006, "r²SCAN": 0.007, "PBEsol": 0.008}, "spin_in_its_sphere_in_HSE06": {"s": 0.002, "p": 0.003, "d": 0.001}, "isotropic_a_MHz": {"HSE06": -17.8, "DD-PBE0": -15.4, "r²SCAN": -18.5, "PBEsol": -21.6}, "axial_b_MHz": {"HSE06": -1.3, "DD-PBE0": -1.26, "r²SCAN": -1.32, "PBEsol": -1.31}, "principal_values_in_HSE06_MHz": [-20.4, -16.6, -16.4], "axis_of_b_in_HSE06": "0.72 -0.70 0.00"}], "agreement_between_methods": {"about": "Each is against HSE06. The overlap is 1 − Σ|s − s′|/Σ(|s| + |s′|) over all atoms, and is 1 where their spins are the same. The counts and the mean are over the shells above that have a principal value of 5 MHz or more in HSE06, and the mean is of the changes' sizes, in the principal value whose axis lies nearest to that of HSE06's largest.", "DD-PBE0": {"overlap_of_the_atoms'_spins": 0.99, "shells_with_the_same_sign_of_a": "7 of 7", "same_strongest_shell": true, "mean_change_in_the_largest_principal_value_percent": 5}, "r²SCAN": {"overlap_of_the_atoms'_spins": 0.99, "shells_with_the_same_sign_of_a": "7 of 7", "same_strongest_shell": true, "mean_change_in_the_largest_principal_value_percent": 7}, "PBEsol": {"overlap_of_the_atoms'_spins": 0.97, "shells_with_the_same_sign_of_a": "7 of 7", "same_strongest_shell": true, "mean_change_in_the_largest_principal_value_percent": 12}}, "host_crystal": {"space_group": "P3_221", "primitive_cell_Å": ["4.9192 0.0000 0.0000", "-2.4596 4.2602 0.0000", "0.0000 0.0000 5.4160"], "supercell_matrix": [[-2, 1, 0], [-2, -3, 0], [2, 1, 2]], "nearest_image_Å": 13}, "run_times": ["a rough start in PBEsol or PBEsol+U, an HSE06 relaxation, and the couplings in HSE06 and then in the three other methods, in VASP (143 atoms): 2,971 s on 16 vCPUs (AMD EPYC)."]}